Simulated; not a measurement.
{"formula": "Sc5NS4", "space_group": "I4/mmm", "property": "electric field gradients and quadrupole couplings", "method": {"name": "r²SCAN", "program": "dft", "known_error": "In our tests on 74 crystals, 83 quadrupole couplings of various elements lay typically 10% from the measured ones, and within 25% four times in five, though small ones can be far off."}, "notes": ["The gradients are for atoms at rest. Vzz is the tensor's principal value of largest size. A coupling is the size of eQVzz/h, for the isotope's tabulated quadrupole moment Q (Stone, IAEA, INDC(NDS)-0833, 2021). A site's number counts its element's sites in the structure's order."], "caution": "Some of these results are doubtful; see the notes after them.", "structure": {"cell": {"a": 3.588, "c": 25.798}, "sites": [["Sc", "2a", 0, 0, 0], ["Sc", "4e", 0, 0, 0.2036], ["Sc", "4e", 0, 0, 0.4182], ["N", "2b", 0, 0, 0.5], ["S", "4e", 0, 0, 0.0986], ["S", "4e", 0, 0, 0.3047]], "relaxed_in": "r²SCAN", "starting_structure": "a calculated one from the Alexandria database"}, "values": {"sites": {"Sc1": {"Vzz_1e21_V_per_m2": -2.21, "asymmetry": 0.0, "Vzz_axis": "along c (towards a neighbouring S)", "isotope": "45Sc", "quadrupole_coupling_size_MHz": 11.7, "highest_NQR_line_MHz": 2.52}, "Sc2": {"Vzz_1e21_V_per_m2": 1.87, "asymmetry": 0.0, "Vzz_axis": "along c (towards a neighbouring S)", "isotope": "45Sc", "quadrupole_coupling_size_MHz": 9.97, "highest_NQR_line_MHz": 2.14}, "Sc3": {"Vzz_1e21_V_per_m2": -1.42, "asymmetry": 0.0, "Vzz_axis": "along c (towards a neighbouring N)", "isotope": "45Sc", "quadrupole_coupling_size_MHz": 7.55, "highest_NQR_line_MHz": 1.62}, "N": {"Vzz_1e21_V_per_m2": -3.99, "asymmetry": 0.0, "isotope": "14N", "quadrupole_coupling_size_MHz": 1.97, "highest_NQR_line_MHz": 1.48}, "S1": {"Vzz_1e21_V_per_m2": 0.52, "asymmetry": 0.0, "isotope": "33S", "quadrupole_coupling_size_MHz": 0.872, "highest_NQR_line_MHz": 0.436}, "S2": {"Vzz_1e21_V_per_m2": 1.58, "asymmetry": 0.0, "isotope": "33S", "quadrupole_coupling_size_MHz": 2.66, "highest_NQR_line_MHz": 1.33}}}, "ground_state": {"method": "r²SCAN", "program": "dft", "energy_above_hull_meV_per_atom": 93, "magnetic_order": "none"}, "notes_on_the_results": {"notes": ["At N, S1 and S2, a coarser mesh of k-points may change the gradient by up to a quarter, or by 0.04 × 10²¹ V/m² where it is small."]}, "run_times": {"this_property": ["r²SCAN single point with electric field gradients, 2 runs (10 atoms): 4 s (1,323 k-points) and 7 s (2,592 k-points) on 16 vCPUs (AMD EPYC)."]}}